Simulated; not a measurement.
{"formula": "ZnFe2O4", "space_group": "Fd-3m", "property": "the optical frequencies, with the atoms that move in each", "method": {"name": "lattice dynamics at Γ, starting from the crystal as relaxed in RPBE", "program": "our DFT code", "run_in": "RPBE", "as_run": ["Our DFT code calculated the vibrations at Γ by perturbation theory in RPBE, for the relaxed crystal, in its magnetic order and averaged over that order's domains."], "in_general": "The harmonic frequencies at the zone centre of the primitive cell are calculated in the ground state's own method and magnetic order, for a metal or an insulator. They leave out the longitudinal shift, anharmonicity and the rest of the zone, so they can't show that a crystal is stable. Against 15 or more crystals' measurements, r²SCAN's and HSE06's highest frequency was typically 2 or 3% off, more if soft. Our DFT code gives the force constants, or VASP the forces on displaced atoms, from which our own scripts take them. The scripts impose the crystal's symmetry and the acoustic sum rule, and find the modes."}, "notes": ["Our DFT code calculated the vibrations at Γ by perturbation theory in RPBE, for the relaxed crystal, in its magnetic order and averaged over that order's domains."], "structure": {"origin_choice": 2, "cell": {"a": 8.59}, "sites": [["Zn", "8a", 0.125, 0.125, 0.125], ["Fe", "16d", 0.5, 0.5, 0.5], ["O", "32e", 0.2609, 0.2609, 0.2609]], "relaxed_in": "RPBE", "starting_structure": "a measured one from the Crystallography Open Database"}, "values": {"lowest_optical_vibration_at_Γ_in_cm⁻¹": 78, "highest_vibration_at_Γ_without_the_longitudinal_shift_in_cm⁻¹": 578}, "notes_on_the_results": {"notes": ["Optical vibrations at Γ in cm⁻¹, each with the element that has the largest share of its kinetic energy: 78 (×3, 99% Fe), 137 (×3, 47% Fe), 157 (×3, 94% Zn), 161 (×2, 100% Fe), 242 (×3, 60% O), 245 (×3, 100% O), 294 (×2, 100% O), 295 (×3, 99% O), 296 (×3, 66% Fe), 352 (94% Fe), 353 (×3, 94% O), 425 (×2, 100% O), 443 (×3, 86% O), 482 (×3, 100% O), 562 (94% O), 578 (100% O). In a polar crystal these are the transverse frequencies.", "Each element's frequency in cm⁻¹, if one of its atoms moved in every primitive cell, all in step, with the other atoms held, as a root mean square over sites and directions: Zn 173, Fe 211 and O 373. The root mean square of all the frequencies at Γ, with the three acoustic ones as zero, is 311 cm⁻¹."]}, "run_times": {"this_calculation": ["Our DFT code, RPBE DFPT Γ-point phonons with their ground state (28 atoms, 108 k-points, spin-polarised): 43 min on 16 vCPUs (AMD EPYC)."]}}